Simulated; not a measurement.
{"formula": "Ag2SnTe2S", "space_group": "Cmc2_1", "property": "second-order optical susceptibility", "method": {"name": "r²SCAN perturbation theory to third order, for the electrons at low frequency with the ions held, on the structure from r²SCAN+rVV10", "program": "The DFT code, with our own scripts for the figures over directions", "known_error": "The error of these figures isn't known, since our tests against measurement counted no such run."}, "notes": ["The response has local fields but no excitons, and keeps r²SCAN's own gap, which is about 0.3 eV on its k-mesh, though a mesh can miss the band edges.", "Where a cation has a lone pair, as Pb, Bi and Sn can, r²SCAN can greatly overstate the polar distortion, as it did in PbTiO₃ and Sn₂P₂S₆.", "The values leave out spin–orbit coupling.", "The remaining notes are on the crystal's structure and ground state.", "r²SCAN+rVV10 puts Cu's and Ag's filled d levels too high, so such a compound's gap is typically 0.6 to 1.1 eV too narrow, and can close."], "caution": "Some of these results are doubtful; see the notes after them.", "values": {"powder_d_pm_per_V": null, "largest_d_with_pump_and_harmonic_polarised_alike_pm_per_V": null}, "structure": {"cell": {"a": 13.343, "b": 7.507, "c": 7.085}, "sites": [["Ag", "8b", 0.1448, 0.1743, 0], ["Sn", "4a", 0, 0.3425, 0.4975], ["Te", "8b", 0.1694, 0.1762, 0.6142], ["S", "4a", 0, 0.3503, 0.1368]], "relaxed_in": "r²SCAN+rVV10", "starting_structure": "a calculated one from the Alexandria database"}, "ground_state": {"method": "r²SCAN+rVV10", "program": "dft", "energy_above_hull_meV_per_atom": 72, "magnetic_order": "none"}, "notes_on_the_results": {"notes": ["This run failed a check, so its figures are only in these notes, as calculated, and aren't given as values. In r²SCAN+rVV10 the gap is only 0.17 eV, under our limit of 0.3 eV, below which a response of third order may be far off. In r²SCAN+rVV10 the least direct gap is only 0.26 eV, under our limit of 0.7 eV, below which a response of third order depends strongly on the gap, and may not be converged.", "d = χ⁽²⁾/2 in pm/V, with x, y and z along a, b and c: d₃₃ = −889, d₃₂ = −196, d₃₁ = +173, and symmetry gives the rest.", "Kurtz and Perry's root mean square over orientations, as for a powder, is 412 pm/V. With the pump and its harmonic polarised alike, d reaches 889 pm/V, along c.", "The electrons' refractive index at low frequency is 3.320 for light polarised along a, 3.416 along b and 3.544 along c. Miller's ratio, the powder's d over the cube of the mean susceptibility of 10.8, is 0.332 pm/V. The run bounds its own numerical error at 3.63 pm/V in an entry of d."]}, "run_times": {"this_property": ["r²SCAN DFPT Raman tensors and χ⁽²⁾ with their ground state (12 atoms, 36 k-points, 8×8×8 k-mesh for the density and further k-points of its own for the field's response): 61 min on 16 vCPUs (AMD EPYC)."]}}